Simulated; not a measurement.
{"material": "amorphous Si₆₄Zr₁₇Ca₁₀Al₉ oxynitride with 28% N", "nominal_atomic_percent": {"Al": 3.43, "Ca": 3.81, "N": 17.34, "O": 44.59, "Si": 24.36, "Zr": 6.47}, "how_its_cells_were_made": "The learned potential PET-MAD-S 1.6 cooled 6 melts of about 101 atoms (starting temperature 3400 to 4300 K) at 74 to 95 K/ps, with its pressure corrected to DFT's, to 45% of their starting temperature, and then to 300 K in a few ps. VASP, in r²SCAN+rVV10 without spin, then relaxed each glass's atoms and volume at 0 K. Springs kept the hot anions from pairing. So fast a quench leaves more disorder than a real glass has, and the composition may really crystallise or unmix.", "cell": "Number 5 of 6. One cell's values scatter about the glass's.", "atoms_in_the_cell": {"Al": 3, "Ca": 4, "N": 17, "O": 45, "Si": 24, "Zr": 7}, "structure": {"method": "A learned potential's quench, last relaxed in r²SCAN+rVV10 by our DFT code.", "cubic_cell_side_angstrom": 11.035, "positions_angstrom": {"Al": [[8.63, 2.6, 10.74], [9.77, 8.4, 8.22], [4.2, 2.19, 3.16]], "Ca": [[9.2, 0.73, 7.04], [7.24, 8.99, 6.71], [8.46, 8.01, 2.25], [1.53, 4.62, 3.11]], "N": [[5.13, 3.0, 1.83], [3.12, 4.42, 0.08], [9.58, 2.19, 9.16], [8.06, 3.62, 2.46], [6.04, 5.02, 0.72], [1.33, 8.92, 5.88], [2.66, 0.36, 4.42], [10.05, 1.92, 0.69], [9.65, 9.28, 6.65], [0.18, 8.25, 9.35], [5.7, 7.16, 4.84], [3.28, 3.13, 8.51], [3.05, 9.24, 2.4], [3.31, 7.35, 0.64], [7.08, 6.23, 9.13], [2.87, 6.87, 4.43], [7.51, 9.35, 4.35]], "O": [[10.36, 4.14, 3.4], [8.09, 8.77, 8.82], [10.96, 3.55, 7.26], [0.99, 6.04, 0.61], [10.62, 4.69, 9.58], [9.54, 6.64, 8.28], [1.19, 2.49, 10.01], [8.66, 7.58, 11.02], [3.83, 5.29, 2.45], [1.37, 6.33, 6.58], [4.28, 5.12, 6.02], [8.85, 0.9, 4.83], [5.62, 3.08, 7.0], [1.61, 9.63, 0.13], [7.7, 6.49, 6.43], [7.02, 2.26, 0.42], [8.57, 0.1, 2.47], [5.74, 3.93, 9.42], [4.3, 0.22, 6.91], [2.38, 6.27, 9.35], [10.09, 9.68, 4.01], [10.96, 7.36, 4.61], [5.93, 8.17, 2.46], [6.13, 8.16, 10.61], [3.8, 7.65, 6.91], [2.15, 9.72, 8.51], [1.27, 1.03, 6.99], [0.09, 0.07, 9.71], [4.17, 9.95, 0.02], [1.76, 2.97, 5.05], [9.53, 5.96, 1.64], [5.43, 1.42, 8.98], [0.23, 1.41, 3.49], [6.52, 10.76, 10.92], [4.57, 0.52, 2.54], [4.69, 9.57, 4.38], [7.02, 0.14, 7.19], [3.55, 1.79, 10.88], [8.21, 4.32, 10.54], [4.62, 2.79, 4.68], [5.41, 9.8, 8.69], [8.54, 4.29, 7.77], [6.6, 4.52, 5.03], [8.2, 6.1, 3.78], [2.52, 2.51, 2.75]], "Si": [[6.73, 3.56, 1.48], [4.14, 6.71, 5.63], [4.44, 4.46, 1.19], [2.97, 9.03, 0.75], [4.96, 2.92, 8.45], [9.92, 3.72, 8.48], [9.08, 4.94, 2.82], [8.2, 5.86, 7.86], [7.07, 6.05, 4.97], [1.72, 1.71, 3.95], [5.59, 0.19, 7.88], [8.66, 10.57, 4.0], [0.96, 9.72, 9.69], [5.25, 3.86, 5.64], [6.74, 4.93, 10.19], [1.44, 7.31, 5.25], [10.84, 1.6, 10.25], [3.64, 10.44, 3.41], [7.51, 7.71, 9.9], [5.58, 9.62, 10.29], [6.05, 8.72, 3.99], [2.74, 2.99, 10.15], [10.65, 8.91, 5.34], [2.47, 6.05, 10.94]], "Zr": [[9.53, 1.93, 2.71], [2.47, 10.61, 6.48], [5.23, 1.1, 0.56], [10.29, 6.28, 10.66], [4.02, 7.33, 2.65], [1.99, 7.59, 7.99], [1.73, 2.94, 7.03]]}}, "density": {"method": "The volume that VASP's r²SCAN+rVV10 gave after the learned potential's quench.", "known_error": "It was 4% from the measured density (root mean square) in 45 oxide glasses and dense films.", "g_per_cm3": 3.1}, "thermal_conductivity": {"method": "Calculated by the harmonic theory of Allen and Feldman, in r²SCAN+rVV10 without spin, by our plane-wave PAW DFT code. That relaxed the cell's atoms again at its volume, to 0.003 eV/Å, and found its force constants by perturbation theory, at 500 eV and Γ. They were interpolated to 4×4×4 wavevectors, with the long-ranged forces of the Born charges. A mode's diffusivity sums its couplings to the others by the heat flux, and we gave that sum's delta function a Gaussian's standard deviation of 1.5 meV, which is four spacings of the lower half of the modes. The modes have Bose–Einstein statistics, and the structure is frozen at every temperature. Anharmonicity, the long free paths of sound waves, any electrons' heat and a film's interfaces are left out.", "known_error": "It usually reads low, and it failed its check on films. For about 55 bulk oxide glasses at room temperature, it gave a median 0.8 of the measured value, and 0.65 to 1.1 for eight in ten. About a quarter of those were measured as diffusivities, which we multiplied by our own heat capacities. For 19 oxide and nitride films the median was 0.8 too, but that range was 0.5 to 1.6, and it predicted the changes between one laboratory's films no better than assuming none. In–Zn and In–Ga–Zn oxides read 0.45 to 0.75, and no oxide of Hf or Zr could be checked. Other temperatures are nearly unchecked, and the cold values can be much lower still, as Si₃N₄'s was at 100 K.", "at_300_k_w_per_m_k": 0.81, "along_x_y_and_z_at_300_k_w_per_m_k": [0.871, 0.8, 0.759], "by_temperature_w_per_m_k": {"100 K": 0.4, "150 K": 0.556, "200 K": 0.667, "250 K": 0.748, "300 K": 0.81, "400 K": 0.895, "500 K": 0.948, "600 K": 0.983}}, "dielectric_response": {"method": "Perturbation theory in r²SCAN+rVV10 by our DFT code, on a shifted 2×2×2 mesh, with the ions' part from the harmonic modes at Γ. One soft mode can dominate that part in a cell.", "known_error": "These weren't themselves checked against measurements. In 356 oxide cells both constants were a median 2% above those of a method in VASP, whose static constant erred by about 25% against measured oxides. That one was 1.6 to 1.8 times too high for five of nine films with much La or Zr, and only 0.4 to 0.6 of the four highest measured constants, those of Nb₂O₅, SrTa₂O₆, LaLuO₃ and a bismuth borate.", "electronic_dielectric_constant": 3.15, "static_dielectric_constant": 12.4, "mean_born_charges_e": {"Al": 2.56, "Ca": 2.48, "N": -2.29, "O": -1.94, "Si": 3.23, "Zr": 4.46}}, "run_times": ["r²SCAN+rVV10 relaxation, perturbation theory with a field and Allen–Feldman sums in our DFT code (100 atoms): 424 s on 16 vCPUs (AMD EPYC)."]}